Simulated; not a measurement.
{"formula": "LiCaYS3", "space_group": "C2/m", "property": "spin–orbit splittings at the band edges", "method": {"name": "r²SCAN with spin–orbit coupling", "program": "dft", "known_error": "In our tests on 11 semiconductors with no atom heavier than tellurium, r²SCAN's split-off energies were typically 5% under the measured ones (in Carrier and Wei, arXiv:cond-mat/0403409), while its gaps are usually too narrow, and its spin splittings have had only one test against measurement (Sakano et al., arXiv:1205.3005)."}, "notes": ["The bands, and so the gap, were made self-consistent with spin–orbit coupling, with no atom moved.", "The crystal has an inversion, which with time reversal keeps every level twofold, so no band's spins are split.", "Coordinates of k are in the reciprocal axes of the conventional cell.", "The remaining notes are on the crystal's structure and ground state.", "The gap in r²SCAN is typically 20 to 30% too narrow, by our tests."], "values": {"r²SCAN_gap_without_the_coupling_eV": 1.92, "r²SCAN_gap_with_the_coupling_eV": 1.92, "valence_top_at": "near k = (0, 0.06, 0)", "conduction_bottom_at": "zone-boundary point k = (1, 0, 0)", "valence_spin_splitting_meV": 0, "valence_spin_splitting_coefficient_α_eV_Å": 0, "conduction_spin_splitting_meV": 0, "conduction_spin_splitting_coefficient_α_eV_Å": 0}, "structure": {"cell": {"a": 16.785, "b": 3.868, "c": 8.095, "beta": 104.28}, "sites": [["Li", "4i", -0.0011, 0, 0.7], ["Ca", "4i", 0.3692, 0, 0.9359], ["Y", "4i", 0.3339, 0, 0.4063], ["S", "2a", 0, 0, 0], ["S", "2d", 0, 0.5, 0.5], ["S", "4i", 0.1664, 0, 0.352], ["S", "4i", 0.1766, 0, 0.8291]], "relaxed_in": "r²SCAN", "starting_structure": "a calculated one from the Open Quantum Materials Database"}, "ground_state": {"method": "r²SCAN", "program": "dft", "energy_above_hull_meV_per_atom": 40, "magnetic_order": "none"}, "notes_on_the_results": {"notes": ["Without the coupling, neither edge is a threefold level that lies clear of the other bands, so no split-off energy is given."]}, "run_times": {"this_property": ["r²SCAN+SOC single point with band energies (12 atoms, 36 k-points, with a search for the band edges over many further k-points): 16 s on 16 vCPUs (Intel Xeon)."]}}